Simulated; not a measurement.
{"formula": "TlCdGeBr5", "space_group": "C2/c", "property": "Bader charges", "method": {"name": "r²SCAN+rVV10, with Bader's analysis of the density", "program": "our DFT code", "known_error": "In our tests on over 100 crystals, our DFT code's and VASP's mean charges of an element differed by 0.01 e in the median, and by about 0.3 e at most, in perchlorates, where our DFT code's match a calculation with all the electrons."}, "notes": ["A Bader charge is not an oxidation state: in a salt it's usually smaller, and in an alloy it also counts how the atoms share the space.", "Our own script averages the atoms' charges, and gives any maximum of the density on a bond between two like atoms of a non-metal or metalloid to those atoms.", "The values leave out spin–orbit coupling.", "The remaining notes are on the crystal's structure and ground state.", "Without spin–orbit coupling, the gap in r²SCAN+rVV10 of a halide of Tl or Pb is typically about 10% too narrow."], "values": {"mean_charges_e": {"Tl": 0.73, "Cd": 1.03, "Ge": 1.03, "Br": -0.56}, "mean_basin_volumes_Å3": {"Tl": 33.4, "Cd": 21.3, "Ge": 17.8, "Br": 38.1}}, "structure": {"cell": {"a": 9.18, "b": 12.277, "c": 10.069, "beta": 111.6}, "sites": [["Tl", "4e", 0, 0.3468, 0.25], ["Cd", "4e", 0, 0.6789, 0.25], ["Ge", "4a", 0, 0, 0], ["Br", "4e", 0, 0.0833, 0.25], ["Br", "8f", 0.1262, 0.2065, 0.6041], ["Br", "8f", 0.1897, 0.4348, 0.9641]], "relaxed_in": "r²SCAN+rVV10", "starting_structure": "a calculated one from the Alexandria database"}, "ground_state": {"method": "r²SCAN+rVV10", "program": "our DFT code", "energy_above_hull_meV_per_atom": 79, "magnetic_order": "none"}, "run_times": {"this_property": ["Our DFT code, r²SCAN+rVV10 single point with Bader charges (16 atoms, 84 k-points): 16 s on 16 vCPUs (Intel Xeon)."]}}